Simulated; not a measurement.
{"material": "amorphous Si₀.₉Al₀.₁O₁.₉₅ on InAs", "family": "amorphous insulators on silicon, germanium and other cubic channels", "design": {"channel": "InAs", "host": "Si", "guest": "Al", "share": 0.1, "nitrogen": 0}, "what": "one cell of amorphous Si₀.₉Al₀.₁O₁.₉₅", "formula": "Al4O78Si36", "method": "Quenched from the melt with the learned potential PET-MAD, which also gave the vibrations, and relaxed with its cell in r²SCAN (our DFT code). The gap with vibrations is from one snapshot, so its difference from the gap at rest is noisy. A gap is at Γ. It passes over one filled level for every 20 anions, and up to as many empty ones that are spread over fewer than ten atoms. The optical permittivity is from r²SCAN in VASP.", "check_against_measurements": {"summary": "This method failed its check, against internal photoemission from one group on 12 channels and photoemission from seven groups on silicon. Between channels, a change in the insulator's conduction edge over the channel's valence edge was 0.68 eV off (root mean square), where 0.5 was allowed and predicting no change gives 0.70. A change of insulator was 0.69 eV off for electrons, against 0.64, and 0.87 for holes, against 0.92. Without silica, both were about twice as far off as predicting no change. Against internal photoemission, the conduction edges of insulators other than silica lay 0.5 eV too low on silicon, on average, and 0.5 eV too high on germanium. Barriers for holes were 0.7 eV too high on average, and Al₂O₃'s and HfO₂'s on silicon 0.9 to 2.3 eV too high. Nine of the alloy channels weren't compared, SiGe among them. The channel's gap, which the barrier for electrons subtracts, is unchecked, as are the density, the permittivity and the bonds.", "properties": {}}, "caveats": ["By our own rule, a cell is partly crystallised if its cations' strongest Bragg peak is over half a perfect crystal's. Glassy ones have 0.15 to 0.4 of it, and some lie between.", "The hybrid's gaps of these glasses can miss those of real films by about 2 eV either way. Silica's is 9.9 eV against a measured 8.9 (Afanas'ev and Stesmans, 2000)."], "quench_ps": 13.8, "partly_crystallised": false, "density_g_cm3": 2.298, "optical_permittivity_zz": 2.185, "gap_ev": {"r2scan": 6.006, "hse06": 7.135, "dielectric_dependent_pbe0": 10.07, "dielectric_dependent_pbe0_with_vibrations": 9.767}, "cations": {"Al": {"anions_around": 4.0, "median_bond_angstrom": 1.748}, "Si": {"anions_around": 4.0, "median_bond_angstrom": 1.62}}, "largest_force_left_ev_angstrom": 0.052, "structure_from_learned_potential": {"lattice_angstrom": [[11.957, 0.0, 0.0], [0.0, 11.957, 0.0], [0.0, 0.0, 11.957]], "sites_fractional": [["O", 0.1273, 0.0274, 0.2136], ["O", 0.1054, 0.4128, 0.6279], ["O", 0.6567, 0.8107, 0.387], ["O", 0.3169, 0.4472, 0.9001], ["Si", 0.3641, 0.0036, 0.702], ["Si", 0.7379, 0.2265, 0.3594], ["Si", 0.7366, 0.7896, 0.4953], ["Si", 0.9444, 0.6488, 0.4032], ["O", 0.2039, 0.5924, 0.0269], ["O", 0.0954, 0.9335, 0.6007], ["O", 0.2612, 0.0595, 0.3874], ["Si", 0.6064, 0.0659, 0.7596], ["O", 0.4449, 0.1792, 0.424], ["O", 0.9747, 0.6819, 0.8837], ["Si", 0.9781, 0.4477, 0.6578], ["Si", 0.0373, 0.0518, 0.5674], ["Si", 0.5255, 0.7108, 0.5992], ["O", 0.9721, 0.5785, 0.6923], ["O", 0.2053, 0.6863, 0.3343], ["Si", 0.0106, 0.2919, 0.0384], ["O", 0.7423, 0.0362, 0.076], ["Si", 0.8484, 0.378, 0.8634], ["O", 0.4983, 0.9938, 0.7224], ["Si", 0.4098, 0.3931, 0.9922], ["O", 0.3504, 0.1231, 0.1962], ["O", 0.4179, 0.5167, 0.0531], ["Si", 0.1049, 0.51, 0.071], ["O", 0.5214, 0.3611, 0.9283], ["O", 0.6122, 0.7531, 0.1184], ["O", 0.2139, 0.2856, 0.2468], ["O", 0.4502, 0.4007, 0.4754], ["O", 0.1251, 0.8819, 0.3687], ["O", 0.0502, 0.0736, 0.4323], ["Si", 0.1003, 0.3575, 0.2534], ["O", 0.4759, 0.5876, 0.5804], ["O", 0.0362, 0.952, 0.0271], ["O", 0.1082, 0.7596, 0.7344], ["O", 0.4302, 0.3261, 0.2671], ["O", 0.7243, 0.3321, 0.8395], ["Si", 0.3373, 0.2554, 0.1963], ["Si", 0.0554, 0.6434, 0.7792], ["Si", 0.4873, 0.3039, 0.3886], ["O", 0.1516, 0.5525, 0.8073], ["Si", 0.7628, 0.9839, 0.9541], ["O", 0.4723, 0.7965, 0.5074], ["O", 0.3812, 0.7432, 0.0822], ["O", 0.7611, 0.8512, 0.9738], ["O", 0.0475, 0.3704, 0.3774], ["Si", 0.4884, 0.7768, 0.1624], ["O", 0.7589, 0.195, 0.2287], ["Si", 0.3247, 0.5746, 0.9699], ["Si", 0.6208, 0.2728, 0.903], ["Si", 0.6879, 0.7435, 0.0047], ["O", 0.1072, 0.1495, 0.6359], ["O", 0.8946, 0.3149, 0.9739], ["O", 0.101, 0.3901, 0.0024], ["O", 0.6618, 0.2275, 0.023], ["O", 0.6612, 0.718, 0.5842], ["Si", 0.1918, 0.6466, 0.4642], ["Al", 0.4598, 0.037, 0.2337], ["O", 0.2193, 0.7485, 0.5488], ["Si", 0.3833, 0.4913, 0.552], ["O", 0.9054, 0.4241, 0.5481], ["Si", 0.5219, 0.8337, 0.3874], ["O", 0.9882, 0.7227, 0.2978], ["O", 0.8368, 0.3137, 0.3812], ["O", 0.6914, 0.0843, 0.6556], ["O", 0.8497, 0.7207, 0.468], ["O", 0.2783, 0.5455, 0.4819], ["Si", 0.0078, 0.0518, 0.9398], ["O", 0.2012, 0.2859, 0.7646], ["O", 0.4863, 0.9561, 0.3509], ["O", 0.0454, 0.1674, 0.0029], ["Si", 0.475, 0.7476, 0.8536], ["Si", 0.3677, 0.8729, 0.0298], ["O", 0.9817, 0.5642, 0.062], ["O", 0.5696, 0.184, 0.8152], ["Al", 0.1777, 0.1405, 0.7773], ["O", 0.3513, 0.3001, 0.0671], ["O", 0.3086, 0.0843, 0.7923], ["O", 0.4933, 0.7547, 0.7225], ["O", 0.3318, 0.4401, 0.6642], ["O", 0.0819, 0.0494, 0.8308], ["Si", 0.8969, 0.606, 0.965], ["Si", 0.1133, 0.7737, 0.2886], ["Si", 0.1375, 0.9368, 0.1123], ["Al", 0.2318, 0.4341, 0.7707], ["Si", 0.682, 0.1446, 0.1296], ["Si", 0.1782, 0.8341, 0.6457], ["O", 0.7497, 0.1196, 0.4445], ["O", 0.9299, 0.3649, 0.7559], ["O", 0.5942, 0.7146, 0.9099], ["O", 0.4567, 0.9157, 0.1315], ["Si", 0.7772, 0.0473, 0.5569], ["O", 0.8433, 0.5087, 0.8896], ["O", 0.1362, 0.8107, 0.1614], ["Si", 0.9212, 0.4093, 0.4153], ["O", 0.8779, 0.0363, 0.9069], ["O", 0.3513, 0.0578, 0.5797], ["O", 0.7859, 0.6544, 0.0251], ["O", 0.6215, 0.2935, 0.3796], ["O", 0.0569, 0.6207, 0.4774], ["Al", 0.1716, 0.285, 0.6133], ["O", 0.0046, 0.3004, 0.1736], ["O", 0.7666, 0.9129, 0.5413], ["O", 0.4271, 0.8654, 0.9092], ["O", 0.127, 0.4812, 0.2014], ["Si", 0.1409, 0.0147, 0.3494], ["O", 0.2915, 0.8869, 0.6991], ["O", 0.8937, 0.5308, 0.3602], ["Si", 0.327, 0.1382, 0.4765], ["O", 0.2544, 0.941, 0.0394], ["O", 0.5694, 0.1126, 0.1884], ["O", 0.2593, 0.2499, 0.507], ["O", 0.9065, 0.0663, 0.5962], ["O", 0.4727, 0.7481, 0.2904], ["O", 0.3746, 0.6585, 0.878], ["O", 0.6678, 0.0013, 0.8608]]}, "structure_after_r2scan": {"lattice_angstrom": [[11.781, -0.03, 0.129], [-0.03, 12.019, -0.165], [0.129, -0.165, 12.082]], "sites_fractional": [["O", 0.125, 0.0234, 0.2201], ["O", 0.1022, 0.4072, 0.6177], ["O", 0.6589, 0.8108, 0.387], ["O", 0.3197, 0.4454, 0.9001], ["Si", 0.3659, 0.0062, 0.6975], ["Si", 0.7393, 0.2218, 0.3545], ["Si", 0.7376, 0.7949, 0.4943], ["Si", 0.9432, 0.6475, 0.4025], ["O", 0.2041, 0.5936, 0.0274], ["O", 0.0866, 0.9313, 0.6045], ["O", 0.2638, 0.0459, 0.3904], ["Si", 0.6089, 0.0609, 0.7594], ["O", 0.4426, 0.1759, 0.4099], ["O", 0.979, 0.6771, 0.8862], ["Si", 0.976, 0.4443, 0.6552], ["Si", 0.035, 0.0508, 0.5716], ["Si", 0.5241, 0.7154, 0.5971], ["O", 0.9732, 0.5744, 0.6935], ["O", 0.2085, 0.6881, 0.3318], ["Si", 0.0115, 0.2942, 0.042], ["O", 0.7145, 0.0295, 0.0661], ["Si", 0.8523, 0.3724, 0.8638], ["O", 0.4993, 0.9885, 0.7235], ["Si", 0.4076, 0.3905, 0.9938], ["O", 0.3433, 0.1227, 0.1972], ["O", 0.4163, 0.5143, 0.0551], ["Si", 0.1051, 0.5118, 0.0745], ["O", 0.5221, 0.3565, 0.9315], ["O", 0.6147, 0.7619, 0.115], ["O", 0.2063, 0.2871, 0.2437], ["O", 0.4493, 0.399, 0.4694], ["O", 0.1152, 0.8777, 0.3692], ["O", 0.051, 0.0715, 0.4387], ["Si", 0.0957, 0.3645, 0.2532], ["O", 0.4785, 0.5915, 0.5703], ["O", 0.0374, 0.9533, 0.0307], ["O", 0.1082, 0.7571, 0.7325], ["O", 0.4259, 0.3261, 0.2631], ["O", 0.7265, 0.3253, 0.8428], ["Si", 0.3315, 0.2543, 0.1936], ["Si", 0.0582, 0.6405, 0.7782], ["Si", 0.4852, 0.3022, 0.3801], ["O", 0.1567, 0.5523, 0.8032], ["Si", 0.7621, 0.981, 0.949], ["O", 0.4721, 0.8014, 0.5087], ["O", 0.3834, 0.7463, 0.0851], ["O", 0.7694, 0.8497, 0.9677], ["O", 0.0453, 0.3777, 0.378], ["Si", 0.4901, 0.7834, 0.1648], ["O", 0.7642, 0.1813, 0.2262], ["Si", 0.3274, 0.573, 0.972], ["Si", 0.6234, 0.2679, 0.9104], ["Si", 0.6913, 0.746, 0.0014], ["O", 0.1079, 0.1466, 0.6403], ["O", 0.9008, 0.307, 0.9678], ["O", 0.1034, 0.3912, 0.0057], ["O", 0.665, 0.2322, 0.0307], ["O", 0.6616, 0.7262, 0.5842], ["Si", 0.193, 0.6489, 0.4598], ["Al", 0.4553, 0.0438, 0.2437], ["O", 0.2179, 0.7525, 0.5442], ["Si", 0.3845, 0.4942, 0.5457], ["O", 0.897, 0.423, 0.55], ["Si", 0.5229, 0.8368, 0.3887], ["O", 0.9881, 0.7119, 0.2935], ["O", 0.8365, 0.3118, 0.3775], ["O", 0.6844, 0.0924, 0.6509], ["O", 0.853, 0.727, 0.4683], ["O", 0.2791, 0.5483, 0.4789], ["Si", 0.0119, 0.056, 0.9506], ["O", 0.2022, 0.2905, 0.7604], ["O", 0.4906, 0.9584, 0.3523], ["O", 0.0516, 0.1681, 0.0194], ["Si", 0.4778, 0.7469, 0.8541], ["Si", 0.3713, 0.8742, 0.0345], ["O", 0.9811, 0.566, 0.066], ["O", 0.5719, 0.1716, 0.8305], ["Al", 0.1785, 0.1457, 0.778], ["O", 0.3465, 0.2977, 0.0658], ["O", 0.3117, 0.092, 0.7859], ["O", 0.4887, 0.752, 0.7228], ["O", 0.3355, 0.445, 0.659], ["O", 0.0843, 0.0579, 0.8393], ["Si", 0.8997, 0.6035, 0.9678], ["Si", 0.1121, 0.7696, 0.2865], ["Si", 0.1365, 0.9349, 0.1161], ["Al", 0.2399, 0.4355, 0.7697], ["Si", 0.6765, 0.1436, 0.1299], ["Si", 0.1742, 0.8349, 0.6442], ["O", 0.75, 0.1208, 0.4424], ["O", 0.9308, 0.3616, 0.7526], ["O", 0.5989, 0.7155, 0.9063], ["O", 0.4566, 0.9203, 0.1371], ["Si", 0.7744, 0.0532, 0.5544], ["O", 0.8482, 0.5016, 0.8964], ["O", 0.1346, 0.8094, 0.1617], ["Si", 0.9156, 0.4106, 0.4179], ["O", 0.8794, 0.0447, 0.9217], ["O", 0.3647, 0.059, 0.5761], ["O", 0.7857, 0.655, 0.0242], ["O", 0.6213, 0.2901, 0.3706], ["O", 0.0565, 0.6207, 0.4737], ["Al", 0.1703, 0.2819, 0.6124], ["O", 0.9952, 0.3135, 0.1746], ["O", 0.7662, 0.9196, 0.5379], ["O", 0.4307, 0.8644, 0.9134], ["O", 0.1281, 0.4859, 0.2029], ["Si", 0.1388, 0.0085, 0.3529], ["O", 0.2874, 0.8933, 0.6945], ["O", 0.8847, 0.5301, 0.3668], ["Si", 0.3294, 0.1319, 0.4743], ["O", 0.2556, 0.9401, 0.0433], ["O", 0.562, 0.1244, 0.1951], ["O", 0.2586, 0.2417, 0.5062], ["O", 0.9027, 0.0738, 0.5988], ["O", 0.4736, 0.7523, 0.2904], ["O", 0.3793, 0.6554, 0.8824], ["O", 0.6821, 0.9896, 0.8433]]}, "run_times": ["r²SCAN and HSE06 on the channel's crystal in our DFT code (8 atoms): 52 s on 16 vCPUs (AMD EPYC).", "melt, quench and vibrations of the glass with PET-MAD, 6 runs (118 atoms): 2,426 to 2,746 s each on 4 vCPUs (AMD EPYC).", "r²SCAN relaxation of the glass in our DFT code, 6 runs (118 atoms): 82 to 181 s each on 16 vCPUs (AMD EPYC, Intel Xeon).", "levels of the glass in our DFT code, once with HSE06 and twice with dielectric-dependent PBE0, 6 runs (118 atoms): 219 to 574 s each on 16 vCPUs (AMD EPYC, Intel Xeon).", "melt and quench of the insulator on the channel with PET-MAD, 10 runs (274 atoms): 882 to 1,905 s each on 16 vCPUs (AMD EPYC, Intel Xeon).", "r²SCAN relaxation of the stack in our DFT code, 10 runs (274 atoms): 274 to 834 s each on 16 vCPUs (AMD EPYC, Intel Xeon)."]}